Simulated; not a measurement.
{"formula": "NdRuGe", "space_group": "P4/nmm", "property": "Mössbauer parameters", "of": {"nucleus": "99Ru"}, "method": {"name": "r²SCAN", "program": "our DFT code", "known_error": "In our tests its isomer shifts missed 11 measured ones by 0.06 mm/s on average, of a range of 1.9."}, "notes": ["The parameters are for atoms at rest. Velocities are for the γ ray of 89.4 keV. The coupling is eQVzz, for the excited level's tabulated quadrupole moment Q of +231 mb (Stone, IAEA, INDC(NDS)-0833, 2021).", "The isomer shift is against Ru metal, from the density at the nucleus by a straight line that is fitted to the measured shifts of 11 sites. Four of those are complex ions, which we calculated in salts of our own choice. We haven't compared this nucleus's calculated couplings with measured ones. Any hyperfine field from the 4f moments of Nd is left out.", "The remaining notes are on the crystal's structure and ground state.", "Nd is calculated as trivalent, with its 4f electrons held in the core, so their moment and levels are left out. Its PAW file is pslibrary's, regenerated with an added f projector that was set by agreement with VASP."], "caution": "The crystal's structure or ground state is in some doubt; see the notes after the results.", "structure": {"origin_choice": 2, "cell": {"a": 4.308, "c": 6.852}, "sites": [["Nd", "2c", 0.25, 0.25, 0.3114], ["Ru", "2a", 0.75, 0.25, 0], ["Ge", "2c", 0.25, 0.25, 0.81]], "relaxed_in": "r²SCAN", "starting_structure": "a calculated one from the Materials Project"}, "values": {"sites": {"Ru": {"isomer_shift_mm_per_s": -0.4, "quadrupole_coupling_mm_per_s": 0.26, "Vzz_1e21_V_per_m2": 3.35, "asymmetry": 0, "Vzz_axis": "along c"}}}, "ground_state": {"method": "r²SCAN", "program": "our DFT code", "energy_above_hull_meV_per_atom": 0, "magnetic_order_without_4f_moments": "none"}, "notes_on_the_results": {"notes": ["By Löwdin's projections, Ru's d orbitals hold 7.46 electrons, and dxy + dx²−y² − (dxz + dyz)/2 − dz² is −0.20, with z along the axis of Vzz. These counts move charge from anions to cations, so they compare only between sites with like neighbours, and to about 0.03 electron. A positive imbalance makes Vzz more positive, but uneven p orbitals, which aren't counted, often outweigh it.", "The remaining notes are on the crystal's structure and ground state.", "Learned potentials relaxed some other structures of this formula and put them higher, and DFT didn't calculate them, so one may still be lower."]}, "run_times": {"this_property": ["Our DFT code, r²SCAN single point with electric field gradients (6 atoms, 3,072 k-points): 12 s on 16 vCPUs (AMD EPYC).", "Our DFT code, r²SCAN single point with electric field gradients (6 atoms, 1,440 k-points): 14 s on 4 vCPUs (AMD EPYC).", "Our DFT code, r²SCAN single point (6 atoms, 640 k-points): 15 s on 4 vCPUs (AMD EPYC).", "Together these used 5.1 vCPU-minutes."]}}